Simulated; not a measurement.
{"formula": "Ba2YO3F", "space_group": "P4/nmm", "property": "electric field gradients and quadrupole couplings", "method": {"name": "r²SCAN", "program": "dft", "known_error": "In our tests on 74 crystals, 83 quadrupole couplings of various elements lay typically 10% from the measured ones, and within 25% four times in five, though small ones can be far off."}, "notes": ["The gradients are for atoms at rest. Vzz is the tensor's principal value of largest size. A coupling is the size of eQVzz/h, for the isotope's tabulated quadrupole moment Q (Stone, IAEA, INDC(NDS)-0833, 2021). A site's number counts its element's sites in the structure's order.", "The remaining notes are on the crystal's structure and ground state.", "The gap in r²SCAN is typically 20 to 30% too narrow, by our tests."], "values": {"sites": {"Ba1": {"Vzz_1e21_V_per_m2": -12.2, "asymmetry": 0.0, "isotope": "137Ba", "quadrupole_coupling_size_MHz": 69.7, "highest_NQR_line_MHz": 34.8}, "Ba2": {"Vzz_1e21_V_per_m2": -7.32, "asymmetry": 0.0, "isotope": "137Ba", "quadrupole_coupling_size_MHz": 41.7, "highest_NQR_line_MHz": 20.9}, "Y": {"Vzz_1e21_V_per_m2": 10.7, "asymmetry": 0.0}, "O1": {"Vzz_1e21_V_per_m2": -4.25, "asymmetry": 0.0, "Vzz_axis": "along c (towards a neighbouring Y)", "isotope": "17O", "quadrupole_coupling_size_MHz": 2.63, "highest_NQR_line_MHz": 0.79}, "O2": {"Vzz_1e21_V_per_m2": -3.1, "asymmetry": 0.3, "Vzz_axis": "at right angles to c (towards a neighbouring Y)", "isotope": "17O", "quadrupole_coupling_size_MHz": 1.92, "highest_NQR_line_MHz": 0.567}, "F": {"Vzz_1e21_V_per_m2": -0.092, "asymmetry": 0.0}}}, "structure": {"origin_choice": 2, "cell": {"a": 4.367, "c": 13.661}, "sites": [["Ba", "2c", 0.25, 0.25, 0.1017], ["Ba", "2c", 0.25, 0.25, 0.38], ["Y", "2c", 0.25, 0.25, 0.7595], ["O", "2c", 0.25, 0.25, 0.919], ["O", "4f", 0.75, 0.25, 0.2642], ["F", "2c", 0.25, 0.25, 0.5746]], "relaxed_in": "r²SCAN", "starting_structure": "a calculated one, made by putting other elements into a structure from the Materials Project or the Crystallography Open Database and relaxing it with the learned potential PET-OMat"}, "ground_state": {"method": "r²SCAN", "program": "dft", "energy_above_hull_meV_per_atom": 7, "magnetic_order": "none"}, "notes_on_the_results": {"notes": ["By Löwdin's projections, O1's p orbital along the axis of Vzz holds 1.69 electrons, and the two across it 1.65 each on average; O2's p orbital along the axis of Vzz holds 1.69 electrons, and the two across it 1.66 each on average. These counts move charge from anions to cations, so they compare only between sites with like neighbours, and to about 0.03 electron. In our tests an imbalance of under 0.2 electron followed the gradient poorly."]}, "run_times": {"this_property": ["r²SCAN single point with electric field gradients (14 atoms, 144 k-points): 12 s on 4 vCPUs (AMD EPYC).", "r²SCAN single point (14 atoms, 144 k-points): 21 s on 4 vCPUs (AMD EPYC).", "Together these used 2.2 vCPU-minutes."]}}